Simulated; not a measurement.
{"formula": "CeRhIn5", "space_group": "P4/mmm", "property": "relaxed structure and ground state", "method": {"name": "r²SCAN", "program": "dft", "in_general": "The crystal is relaxed with density functional theory in a plane-wave PAW code, using r²SCAN, a meta-GGA functional, with spin. DFT starts from a learned potential's guess (PET-MAD or PET-OMat) where that lies near the starting structure, and from the starting structure too where the guess goes far. A few collinear magnetic orders are tried wherever a moment survives, and the relaxation keeps the starting symmetry unless such an order lowers it. All this is at 0 K, for perfectly ordered crystals, without zero-point energy, spin–orbit coupling, a Hubbard U or long-range dispersion forces."}, "notes": ["r²SCAN leaves the 4f electron of trivalent Ce at the Fermi level, which can make an insulator a metal. A partly filled 4f shell has several states in r²SCAN, and a calculation can end in one that is up to 0.1 eV per atom above the lowest."], "structure": {"cell": {"a": 4.686, "c": 7.53}, "sites": [["Ce", "1a", 0, 0, 0], ["Rh", "1b", 0, 0, 0.5], ["In", "1c", 0.5, 0.5, 0], ["In", "4i", 0, 0.5, 0.3051]], "relaxed_in": "r²SCAN", "starting_structure": "a calculated one from the Materials Project", "before_relaxation": {"space_group": "P4/mmm", "cell": {"a": 4.696, "c": 7.536}, "sites": [["Ce", "1a", 0, 0, 0], ["Rh", "1b", 0, 0, 0.5], ["In", "1c", 0.5, 0.5, 0], ["In", "4i", 0, 0.5, 0.3048]]}}, "values": {"volume_Å3_per_atom": 23.62, "density_g_per_cm3": 8.21, "formation_energy_eV_per_atom": -0.569, "cohesive_energy_eV_per_atom": 3.63, "band_gap_eV": 0.0, "magnetic_order": "antiferromagnetic", "net_spin_moment_μB_per_formula_unit": 0.0, "largest_atomic_spin_moment_μB": 0.96}, "notes_on_the_results": {"notes": ["Relaxed CeRhIn₅: space group P4/mmm, 7 atoms in the primitive cell, 23.62 Å³ per atom, 8.21 g/cm³", "Neighbours: Ce has 12 In (8 at 3.28 and 4 at 3.31 Å). Rh has 8 In at 2.76 Å [cube]. In1 has 8 In at 3.28 Å and 4 Ce at 3.31 Å [cuboctahedron]. In2 has 2 Rh at 2.76 Å, 7 In (1 at 2.94, 2 at 3.28 and 4 at 3.31 Å) and 2 Ce at 3.28 Å. The shortest Ce–Rh distance is 3.77 Å.", "Formation energy: −0.569 eV per atom, from fcc Ce (space group Fm-3m), fcc Rh (space group Fm-3m) and tetragonal In (space group I4/mmm).", "Magnetism: antiferromagnetic, with no net moment. Spins are opposed in all of the Ce–Ce pairs at 4.69 Å and in none at 6.63 Å. The spins form alternating (111) layers, 3.0 Å apart. The moments within atomic spheres, whose radii are about 0.4 of each atom's shortest bond and so grow with it, are Ce ±0.96 μB.", "This is the lowest state found from seven collinear starts. On the structure relaxed from parallel spins, rougher runs with fewer k-points give the states these energies in meV per Ce, by the share of Ce–Ce pairs that are opposed: this order (all at 4.69 Å and all at 7.53 Å), −13.7; half at 4.69 Å and all at 7.53 Å, −8.9; none at 4.69 Å and all at 7.53 Å, −6.3; all at 4.69 Å and none at 7.53 Å, −4.2; parallel, 0. With the full k-points, and relaxed only where that promised a gain, this state lies 11.6 meV per Ce below parallel spins. Relaxing this order promised next to no gain, so its structure is the one to which the parallel start relaxed. The list leaves out further states, from −1.7 up.", "Band gap (r²SCAN): none, so it is a metal. The density of states at the Fermi level, averaged over about 0.1 eV, is 0.49 per eV per atom."]}, "run_times": {"this_calculation": ["r²SCAN single point, 9 runs: from 24 s (7 atoms, 192 k-points, light settings) to 13 min (14 atoms, 128 k-points, spin-polarised, light settings) on 4 vCPUs (Intel Xeon), summing to 50 min.", "r²SCAN single point, 2 runs (14 atoms, spin-polarised): 56 s (256 k-points) and 63 s (128 k-points, light settings) on 16 vCPUs.", "r²SCAN relaxation (7 atoms, 256 k-points, spin-polarised, 5 steps): 2.0 min on 16 vCPUs (AMD EPYC).", "r²SCAN single point with band energies (14 atoms, 256 k-points, bands at 70 k-points, spin-polarised): 2.9 min on 16 vCPUs (Intel Xeon).", "Together these used 5.2 vCPU-hours."]}}